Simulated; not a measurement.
{"formula": "C9H13NO4", "space_group": "Cc", "property": "spin–orbit splittings at the band edges", "method": {"name": "r²SCAN with spin–orbit coupling", "program": "dft", "known_error": "In our tests on 11 semiconductors with no atom heavier than tellurium, r²SCAN's split-off energies were typically 5% under the measured ones (in Carrier and Wei, arXiv:cond-mat/0403409), while its gaps are usually too narrow, and its spin splittings have had only one test against measurement (Sakano et al., arXiv:1205.3005)."}, "notes": ["The bands, and so the gap, were made self-consistent with spin–orbit coupling, with no atom moved.", "Coordinates of k are in the reciprocal axes of the conventional cell.", "The remaining notes are on the crystal's structure and ground state.", "In a crystal of molecules, the gap in r²SCAN+rVV10 was typically 35 to 45% narrower than by G₀W₀ in our tests."], "values": {"r²SCAN_gap_without_the_coupling_eV": 3.57, "r²SCAN_gap_with_the_coupling_eV": 3.57, "valence_top_at": "zone-boundary point k = (0.5, 0.5, −0.5)", "conduction_bottom_at": "zone-boundary point k = (1, 0, 0)", "valence_spin_splitting_meV": 0, "valence_spin_splitting_coefficient_α_eV_Å": "under 0.05", "conduction_spin_splitting_meV": 0, "conduction_spin_splitting_coefficient_α_eV_Å": "under 0.05"}, "structure": {"cell": {"a": 20.731, "b": 4.458, "c": 10.875, "beta": 115.71}, "sites": [["C", "4a", 0, -0.0144, 0], ["C", "4a", 0.0286, 0.0201, 0.3936], ["C", "4a", 0.1697, 0.3751, 0.3441], ["C", "4a", 0.1918, 0.4561, 0.481], ["C", "4a", 0.2102, 0.1682, 0.3102], ["C", "4a", 0.2536, 0.3347, 0.5812], ["C", "4a", 0.2717, 0.0481, 0.4116], ["C", "4a", 0.2949, 0.1299, 0.5483], ["C", "4a", 0.3607, 0.0033, 0.156], ["H", "4a", 0.0002, 0.1897, 0.3162], ["H", "4a", 0.007, 0.2347, 0.5477], ["H", "4a", 0.0279, 0.1535, 0.0782], ["H", "4a", 0.0849, 0.0859, 0.4438], ["H", "4a", 0.0824, 0.3948, 0.7819], ["H", "4a", 0.1601, 0.3853, 0.0071], ["H", "4a", 0.1922, 0.1002, 0.2047], ["H", "4a", 0.2702, 0.4002, 0.6866], ["H", "4a", 0.3028, 0.1117, 0.885], ["H", "4a", 0.3963, 0.3916, 0.8616], ["H", "4a", 0.4016, 0.4703, 0.5063], ["H", "4a", 0.4103, 0.2343, 0.3902], ["H", "4a", 0.4751, 0.2141, 0.2537], ["O", "4a", 0.0239, 0.2652, 0.8319], ["O", "4a", 0.1104, 0.4893, 0.2432], ["O", "4a", 0.3775, 0.0655, 0.7795], ["O", "4a", 0.3985, 0.1804, 0.1229], ["N", "4a", 0.422, 0.4457, 0.4363]], "relaxed_in": "r²SCAN+rVV10", "starting_structure": "a measured one from the Crystallography Open Database"}, "ground_state": {"method": "r²SCAN+rVV10", "program": "dft", "energy_above_hull_meV_per_atom": 138, "magnetic_order": "none"}, "notes_on_the_results": {"notes": ["Without the coupling, neither edge is a threefold level that lies clear of the other bands, so no split-off energy is given.", "Spins at the valence edge: the band's two branches lie within 1 meV of each other. Near the zone-boundary point k = (0.5, 0.5, −0.5) they have no splitting that is linear in k, or one with a coefficient under 0.05 eV Å.", "Spins at the conduction edge: the band's two branches lie within 1 meV of each other. Near the zone-boundary point k = (1, 0, 0) they have no splitting that is linear in k, or one with a coefficient under 0.05 eV Å.", "The remaining notes are on the crystal's structure and ground state.", "Its volume ends 5% smaller than in the measured structure from which it began. The calculation leaves out thermal and zero-point expansion."]}, "run_times": {"this_property": ["r²SCAN single point, 2 runs (54 atoms): 8 s (24 k-points) and 34 s (96 k-points) on 16 vCPUs.", "r²SCAN single point with band energies, 3 runs (54 atoms, 24 k-points): from 7 s (bands at 15 k-points) to 38 s (bands at 74 k-points) on 16 vCPUs, summing to 58 s.", "r²SCAN+SOC single point with band energies (54 atoms, 24 k-points, with a search for the band edges over many further k-points): 51 s on 16 vCPUs (AMD EPYC).", "Together these used 40 vCPU-minutes."]}}